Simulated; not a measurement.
{"formula": "CoMoTeO6", "space_group": "P2_12_12", "property": "vacancy", "of": {"defect": "Co vacancy", "charge": 0}, "method": {"name": "r²SCAN+U+rVV10 (U = 2.3 eV on Co and 2.7 eV on Mo) supercell, relaxed in a fixed cell", "program": "dft", "known_error": ""}, "notes": ["It is in an antiferromagnetic supercell of 72 atoms that repeats every 10.2 Å.", "With a U, the energy of elemental Co has a shift that is fitted to measured formation enthalpies.", "In the compound the chemical potential of Co is at most its element's, and wherever it is lower, the vacancy costs less by as much.", "Only the neutral defect was calculated, though in a crystal with a gap a charged one may cost less.", "The values leave out spin–orbit coupling.", "The remaining notes are on the crystal's structure and ground state.", "In our tests on oxides, the gap in r²SCAN with a U missed measured ones by 0.5 eV on average, and was about as often too wide as too narrow.", "r²SCAN+U+rVV10 can choose the wrong magnetic order, or give one to a crystal that really has none."], "structure": {"cell": {"a": 5.058, "b": 5.218, "c": 8.758}, "sites": [["Co", "2a", 0, 0, 0.0232], ["Mo", "2b", 0, 0.5, 0.6912], ["Te", "2b", 0, 0.5, 0.25], ["O", "4c", 0.1574, 0.7108, 0.5722], ["O", "4c", 0.2194, 0.3181, 0.1098], ["O", "4c", 0.2451, 0.8143, 0.2033]], "relaxed_in": "r²SCAN+U+rVV10 (U = 2.3 eV on Co and 2.7 eV on Mo)", "starting_structure": "a measured one from the Crystallography Open Database"}, "values": {"formation_energy_with_its_atom_put_in_its_element_eV": 4.85, "element_as": "Co's fitted energy", "change_of_net_moment_muB": 5.0}, "ground_state": {"method": "r²SCAN+U+rVV10", "program": "dft", "energy_above_hull_meV_per_atom": 12, "magnetic_order": "antiferromagnetic"}, "notes_on_the_results": {"notes": ["Relaxing moves the nearest atoms: 6 O by between 0.03 Å inwards and 0.30 Å outwards.", "The crystal's gap in r²SCAN+U+rVV10 is 2.72 eV, and the vacancy leaves 4.0 empty states in it, about 1.1 eV above the valence band, and 2.0 empty states in it, about 1.8 eV above the valence band.", "If Co's charge in the crystal is +2, as was assumed, its vacancy leaves two holes. A U can hold them on single atoms, so relaxations were started with them on chosen atoms, and with none chosen. In the lowest, they go mainly to 2 Co at 3.7 Å from the empty site. The moment within those atoms' spheres is 2.9 μB, against 2.6 in the crystal. Of the three starts, one ended in that state. The start on 2 Co at 3.7 Å ended with them partly on 2 Co at 3.7 Å, 0.12 eV higher. The start on 1 Co at 3.7 Å and 1 Co at 5.1 Å ended with them partly on 1 Co at 3.7 Å and 1 Co at 5.1 Å, 0.28 eV higher, and with a net moment of 3.0 μB in the cell against the lowest's 5.0. No start put a lone hole on a single anion. Other placements may be lower.", "A learned potential (PET-OMat) gave DFT its first guess, and found no other low minimum by pushing the atoms around this vacancy. Two further starting structures for DFT had a new bond between two of the vacancy's anions. Those gave no clearly lower form."]}, "run_times": {"this_property": ["The learned potential PET-OMat, relaxations of a supercell with a vacancy (71 atoms, 1 defect position): 75 s on 16 vCPUs (AMD EPYC).", "r²SCAN+U+rVV10 relaxation in a fixed cell, 10 runs (9 k-points, spin-polarised): from 1.7 min (72 atoms, 6 steps) to 5.7 min (71 atoms, 12 steps) on 16 vCPUs (AMD EPYC), summing to 41 min.", "r²SCAN+U+rVV10 single point (18 atoms, 36 k-points, spin-polarised): 31 s on 4 vCPUs (AMD EPYC).", "r²SCAN+U+rVV10 single point, 2 runs (spin-polarised): 14 s (18 atoms, 64 k-points) and 54 s (71 atoms, 16 k-points) on 16 vCPUs (AMD EPYC).", "Together these used 11 vCPU-hours.", "Its runs, timed or not, include those on the perfect crystal, but not any shared ones behind its element's energy."]}}